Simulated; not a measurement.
{"formula": "RbBaCrS4", "space_group": "P2_1/m", "property": "magnetic ground state among collinear orders", "method": {"name": "r²SCAN+rVV10", "program": "dft", "known_error": "On metals of V to Ni other than oxides and halides in our tests, it told rightly whether a magnet has a net moment or is an antiferromagnet in 82 of 96, made strong magnets' net moments 14% too large on average, and gave moments to 13 of 22 that have no magnetic order. Its competing phases and elements may have used any of our builds. Put on one zero, their energies agreed within 0.13 meV per atom in nine of ten, but about one magnetic run in fifty ended in another state."}, "notes": ["The moments are spins alone, and a site's is that within a sphere whose radius is about 0.4 of its atom's shortest bond.", "A label such as S2 counts that element's sites, in the structure's order.", "The polarisation is averaged over about 0.1 eV.", "Without a U, r²SCAN+rVV10 can turn an insulating sulfide or selenide with moments into a metal, as r²SCAN did GaV₄S₈ in our tests, though most such metals had no gap in HSE06 either.", "r²SCAN+rVV10 can give a metal moments that are too large, or that the real one lacks, and can choose the wrong order."], "caution": "Some of these results are doubtful; see the notes after them.", "structure": {"cell": {"a": 6.495, "b": 6.656, "c": 9.414, "beta": 110.13}, "sites": [["Rb", "2e", 0.1532, 0.25, 0.4036], ["Ba", "2e", 0.28, 0.25, 0.9731], ["Cr", "2e", 0.6623, 0.25, 0.7786], ["S", "2e", 0.8238, 0.25, 0.0217], ["S", "2e", 0.8892, 0.25, 0.6649], ["S", "4f", 0.4564, 0.5031, 0.7255]], "relaxed_in": "r²SCAN+rVV10", "starting_structure": "a calculated one from the Alexandria database"}, "values": {"magnetic_order": "ferromagnetic", "kind_of_order_is_decided_in_this_method": true, "net_moment_μB_per_formula_unit": 1.0, "magnetisation_T": 0.061, "site_moments_μB": {"Cr": 1.05, "S2": -0.05, "S3": -0.04}, "spin_polarisation_at_fermi_level_percent": 100, "whole_band_gap_of_the_insulating_spin_eV": 1.76, "list_of_orders": [{"order": "parallel spins", "energy_meV_per_magnetic_atom": 0}, {"order": "spins opposed in all of the Cr–Cr pairs at 5.93 Å, none at 5.95 Å and all at 6.49 Å", "energy_meV_per_magnetic_atom": 6.8}, {"order": "spins opposed in none of the Cr–Cr pairs at 5.93 Å, all at 5.95 Å and none at 6.49 Å", "energy_meV_per_magnetic_atom": 7.8}, {"order": "spins opposed in half of the Cr–Cr pairs at 5.93 Å, half at 5.95 Å and all at 6.49 Å", "energy_meV_per_magnetic_atom": 10.2}]}, "ground_state": {"method": "r²SCAN+rVV10", "program": "dft", "energy_above_hull_meV_per_atom": 75}, "notes_on_the_results": {"notes": ["By their coarse meshes of k-points, the list's energies can be several meV off.", "This is the lowest state found from 22 collinear starts. The list's distances and energies, per Cr, are from rougher runs with fewer k-points, on the structure relaxed from parallel spins. With the full k-points, and relaxed only where that promised a gain, the best other state lies 6.6 meV per Cr higher. The list leaves out further states, from +10.8 up.", "It is a half-metal, with its gap in the minority spin."]}}